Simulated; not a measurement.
{"material": "amorphous Si₃₁Se₆₄Te₅", "family": "infrared chalcogenide glasses", "design": {"base": "Se", "second": "Te", "second_percent": 5, "third": "Si", "third_percent": 31, "fourth": null, "fourth_percent": 0}, "nominal_atomic_percent": {"Se": 64.0, "Si": 31.0, "Te": 5.0}, "method": "One cell of this glass, which learned potentials quenched from the melt and DFT then relaxed. One cell's values scatter about the glass's. The melts were cooled under a load, which was chosen to bring six trial glasses near their measured densities. So fast a quench leaves more disorder than a real glass has, and the composition may really crystallise or unmix. VASP then calculated the cells in r²SCAN+rVV10 at one k-point, without spin. A cell counts as relaxed if no force is over 0.15 eV/Å. A learned potential proposes how the ions follow a strain or a field, and directions in which it slides are pinned. That can leave one cell's modulus a fifth too high. The moduli are Voigt's averages, an upper bound. Neighbours are counted within 0.4 Å of the sum of their covalent radii but not across four-membered rings, and their means are over the atoms. The mean bond length averages each kind of bond's median. The formation energy is from the elements' crystals and molecules, whose runs had their own cutoff and k-meshes, with no correction. The electrons' responses are plain r²SCAN's. The spectrum is of independent electrons on a finer mesh, with the empty bands raised by HSE06's shift. Tauc's line is fitted where α is 100,000 to 400,000 per cm. The index is at 1550 nm, from that spectrum alone. The index leaves out the defects' absorption, below the Tauc gap or under 0.25 eV in r²SCAN. A nearly gapless cell's index can be a fifth from the others'.", "check_against_measurements": {"summary": "Against measurements on chalcogenide films and glasses, this method's mean error, and its root-mean-square error in a change, were: density 3% low and 4% (32 cases, and 1 with no value); Young's modulus 14% low and 20% (32 cases); index 7% high and 11% (18 cases); dielectric constant κ 4% high and 24% (8 cases, and 2 with no value); Tauc gap 22% low and 29% (27 cases). Over amorphous materials of all sorts, they were 1% high and 2% for 50 bond lengths, and 1% high and 13% for 53 coordination numbers. Between like materials the Tauc gap did no better than predicting no change. There were too few cases to judge dielectric constant κ. No formation energy or thermal conductivity was compared.", "properties": {"density": {"bar": "met", "least_change_taken_as_resolved": "10%"}, "Young's modulus": {"bar": "missed, with an error in a change of 20%, against a bar of 13% and 44% for predicting no change", "least_change_taken_as_resolved": "22%"}, "refractive index": {"bar": "missed, with an error in a change of 11%, against a bar of 3.5% and 22% for predicting no change", "least_change_taken_as_resolved": "13%"}, "mean bond length": {"bar": "missed, with an error in a change of 2.7% among films, against a bar of 2% and 22% for predicting no change", "least_change_taken_as_resolved": "4%"}, "mean coordination number": {"bar": "missed, with an error in a change of 13% (15% among films), against a bar of 10% and 69% for predicting no change", "least_change_taken_as_resolved": "17%"}}, "failed": {"Tauc gap, between like materials": "an error in a change of 29%, against a bar of 9% and 24% for predicting no change"}}, "atoms_in_the_cell": {"Se": 64, "Si": 31, "Te": 5}, "density_g_per_cm3": 3.472, "youngs_modulus_gpa": 14.045, "mean_coordination": 2.64, "mean_bond_length_angstrom": 2.316, "formation_energy_ev_per_atom": -0.363, "static_dielectric_constant": 6.678, "refractive_index": 2.177, "tauc_gap_ev": 2.322, "bulk_modulus_gpa": 9.153, "shear_modulus_gpa": 5.644, "electronic_dielectric_constant": 4.916, "hse06_gap_between_levels_at_gamma_ev": 1.724, "failures": [], "structure_from_the_learned_potential": {"cubic_cell_side_angstrom": 14.595, "positions_angstrom": {"Se": [[5.966, 12.604, 1.0], [12.572, 10.747, 8.455], [10.409, 12.162, 11.363], [9.172, 11.436, 7.949], [3.782, 11.966, 12.63], [6.987, 4.184, 5.665], [5.594, 1.123, 12.541], [2.255, 5.893, 12.483], [11.321, 14.312, 8.384], [4.407, 8.678, 10.698], [5.586, 13.147, 9.704], [7.245, 7.117, 12.863], [4.395, 13.497, 3.95], [11.449, 10.111, 2.371], [10.541, 2.17, 0.763], [7.485, 2.001, 9.455], [11.115, 4.44, 1.122], [9.353, 12.212, 14.567], [0.325, 3.731, 0.624], [14.366, 4.263, 6.767], [2.68, 13.217, 7.273], [11.788, 13.776, 2.215], [2.531, 9.847, 7.344], [13.059, 11.318, 13.962], [12.373, 0.11, 13.455], [13.451, 6.847, 13.878], [14.542, 1.258, 8.672], [1.22, 9.348, 12.467], [8.459, 12.084, 3.619], [4.751, 5.964, 2.885], [5.948, 0.299, 6.71], [14.274, 7.756, 7.832], [1.664, 7.32, 1.282], [10.511, 8.777, 13.562], [14.058, 13.003, 10.762], [4.453, 9.054, 14.5], [2.797, 1.976, 5.737], [14.186, 4.664, 10.281], [7.305, 10.602, 12.366], [6.021, 11.182, 6.609], [5.291, 7.475, 6.567], [5.521, 2.077, 3.051], [0.908, 13.776, 3.95], [2.657, 6.074, 8.567], [1.85, 2.252, 12.335], [8.52, 3.747, 12.425], [7.177, 5.991, 9.472], [8.027, 4.579, 2.324], [7.674, 9.124, 1.376], [13.452, 6.132, 3.176], [4.206, 9.441, 3.902], [11.204, 3.095, 8.598], [4.073, 3.838, 0.325], [12.887, 2.317, 3.608], [10.868, 8.582, 5.889], [2.924, 0.42, 0.819], [3.603, 1.619, 9.298], [1.905, 6.789, 5.043], [10.712, 6.262, 10.998], [2.32, 11.496, 1.448], [10.628, 5.06, 4.94], [11.789, 12.279, 5.356], [5.001, 4.328, 11.282], [11.934, 1.495, 11.559]], "Si": [[3.488, 9.706, 12.534], [6.129, 4.246, 3.537], [0.415, 5.684, 8.443], [4.465, 9.609, 6.159], [12.954, 0.227, 9.916], [4.225, 11.321, 0.188], [4.954, 12.995, 7.512], [12.409, 12.76, 12.317], [3.933, 2.301, 11.444], [8.812, 3.81, 4.321], [1.062, 7.42, 13.668], [11.005, 1.244, 2.83], [2.709, 14.333, 5.258], [6.691, 2.796, 11.441], [13.495, 3.269, 8.601], [7.858, 11.392, 1.515], [3.538, 2.326, 1.97], [11.011, 10.646, 6.788], [5.679, 0.717, 8.94], [8.515, 5.736, 11.292], [8.288, 9.073, 13.759], [2.643, 13.487, 2.496], [1.852, 7.684, 7.147], [10.747, 12.058, 3.367], [11.033, 10.656, 0.198], [10.971, 12.214, 9.16], [4.093, 7.269, 4.61], [12.005, 4.375, 3.227], [14.453, 5.934, 1.133], [2.11, 4.011, 13.796], [6.627, 8.767, 11.191]], "Te": [[8.324, 8.155, 5.848], [8.004, 8.445, 9.029], [1.787, 3.065, 3.636], [9.138, 1.304, 4.501], [10.856, 5.629, 8.52]]}}, "structure_relaxed_by_dft": {"cubic_cell_side_angstrom": 14.641, "positions_angstrom": {"Se": [[5.974, 12.608, 1.142], [12.62, 10.782, 8.437], [10.388, 12.179, 11.273], [9.23, 11.404, 7.82], [3.799, 11.946, 12.75], [7.037, 4.2, 5.696], [5.601, 1.135, 12.6], [2.194, 5.862, 12.531], [11.327, 14.339, 8.292], [4.394, 8.609, 10.89], [5.587, 13.148, 9.737], [7.354, 7.081, 12.997], [4.399, 13.596, 4.02], [11.541, 10.183, 2.281], [10.545, 2.201, 0.839], [7.488, 1.949, 9.519], [11.185, 4.461, 1.176], [9.367, 12.295, 14.581], [0.313, 3.686, 0.656], [14.396, 4.326, 6.754], [2.691, 13.256, 7.323], [11.813, 13.85, 2.178], [2.607, 9.876, 7.368], [13.07, 11.458, 13.92], [12.229, 0.153, 13.37], [13.487, 6.862, 14.019], [14.531, 1.295, 8.624], [1.228, 9.359, 12.638], [8.543, 12.096, 3.593], [4.762, 5.943, 2.912], [5.979, 0.279, 6.76], [14.35, 7.819, 7.839], [1.693, 7.267, 1.323], [10.573, 8.879, 13.542], [14.041, 13.104, 10.735], [4.453, 9.077, 0.045], [2.837, 2.029, 5.799], [14.194, 4.695, 10.264], [7.266, 10.616, 12.473], [6.054, 11.243, 6.565], [5.378, 7.498, 6.574], [5.538, 2.109, 3.061], [0.914, 13.885, 4.014], [2.664, 6.107, 8.608], [1.836, 2.244, 12.377], [8.578, 3.732, 12.38], [7.148, 6.047, 9.516], [8.071, 4.621, 2.36], [7.776, 9.143, 1.37], [13.554, 6.098, 3.256], [4.263, 9.439, 3.896], [11.2, 3.16, 8.545], [4.061, 3.852, 0.332], [12.944, 2.32, 3.654], [10.978, 8.6, 5.736], [2.94, 0.435, 0.865], [3.591, 1.592, 9.356], [1.969, 6.798, 5.079], [10.721, 6.3, 10.998], [2.33, 11.571, 1.545], [10.664, 5.112, 4.96], [11.89, 12.29, 5.312], [4.984, 4.329, 11.346], [11.832, 1.503, 11.454]], "Si": [[3.512, 9.68, 12.689], [6.174, 4.261, 3.564], [0.419, 5.728, 8.447], [4.528, 9.628, 6.154], [12.924, 0.247, 9.84], [4.234, 11.348, 0.281], [4.969, 13.011, 7.536], [12.351, 12.839, 12.248], [3.93, 2.295, 11.496], [8.865, 3.838, 4.351], [1.058, 7.398, 13.766], [11.065, 1.258, 2.877], [2.713, 14.426, 5.336], [6.694, 2.811, 11.48], [13.496, 3.318, 8.567], [7.916, 11.414, 1.495], [3.549, 2.353, 1.998], [11.106, 10.616, 6.709], [5.674, 0.686, 8.992], [8.522, 5.772, 11.317], [8.335, 9.096, 13.781], [2.653, 13.571, 2.567], [1.891, 7.727, 7.177], [10.833, 12.099, 3.332], [11.07, 10.757, 0.13], [10.977, 12.231, 9.074], [4.153, 7.278, 4.635], [12.058, 4.379, 3.284], [14.509, 5.895, 1.194], [2.089, 3.991, 13.858], [6.665, 8.733, 11.272]], "Te": [[8.418, 8.188, 5.91], [7.945, 8.49, 8.994], [1.792, 3.038, 3.682], [9.196, 1.326, 4.552], [10.814, 5.683, 8.514]]}}, "run_times": ["melt and quench on a learned NEP in LAMMPS, and an anneal on PET-MAD-S 1.6, 6 runs (100 atoms): 884 to 1,286 s each on 4 vCPUs (AMD EPYC, Intel Xeon).", "r²SCAN+rVV10 relaxation in VASP, 6 runs (100 atoms): 302 to 1,863 s each on 16 vCPUs (AMD EPYC, Intel Xeon).", "r²SCAN response to a field in VASP, 4 runs (100 atoms): 955 to 6,604 s each on 16 vCPUs (AMD EPYC, Intel Xeon).", "r²SCAN+rVV10 force constants in VASP, 4 runs (100 atoms): 503 to 4,908 s each on 16 vCPUs (AMD EPYC, Intel Xeon).", "r²SCAN+rVV10 elastic constants in VASP, 6 runs (100 atoms): 736 to 1,434 s each on 16 vCPUs (AMD EPYC, Intel Xeon).", "HSE06 levels in VASP, 4 runs (100 atoms): 136 to 361 s each on 16 vCPUs (AMD EPYC, Intel Xeon).", "r²SCAN optical spectrum in VASP, 4 runs (100 atoms): 470 to 943 s each on 16 vCPUs (AMD EPYC, Intel Xeon)."]}